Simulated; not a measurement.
{"formula": "Lu(OH)2Cl", "space_group": "P2_1/m", "property": "electronic permittivity and Born charges", "method": {"name": "HSE06 perturbation theory, with the ions held, on the structure from r²SCAN+rVV10", "program": "dft", "known_error": "In our tests of HSE06 on 19 crystals without moments, the electronic permittivity was typically 2% from the measured one, and at worst 35% too low, but no tested crystal was molecular or hydrogen-bonded."}, "notes": ["The indices and the reflectance, at normal incidence, hold well below the gap and above the vibrations, and the polarisability is by Clausius and Mossotti's relation. A single permittivity is a mean over directions, and the single index and the reflectance follow from the mean electronic permittivity. The principal indices are listed lowest first, and the birefringence is their spread.", "Tensors have x along a and y in the plane of a and b, and a Born tensor is that of the atom at its site's listed position, with a row for each direction of the field. An element's sites are numbered in the structure's order.", "The structure's stability wasn't tested in HSE06.", "The remaining notes are on the crystal's structure and ground state.", "The gap in r²SCAN+rVV10 is typically 20 to 30% too narrow, by our tests."], "values": {"electronic_permittivity": 3.25, "refractive_index": 1.8, "principal_refractive_indices": [1.757, 1.827, 1.828], "birefringence": 0.071, "reflectance_below_the_gap": 0.082, "electronic_polarisability_Å3_per_formula_unit": 6.91, "electronic_permittivity_tensor": [[3.13, 0, -0.09], [0, 3.34, 0], [-0.09, 0, 3.3]], "born_charges_e": [{"site": "Lu", "mean": 3.64, "tensor": [[3.56, 0, -0.11], [0, 3.94, 0], [-0.12, 0, 3.41]]}, {"site": "O1", "mean": -1.71, "tensor": [[-1.83, 0, 0.28], [0, -1.67, 0], [0.25, 0, -1.61]]}, {"site": "O2", "mean": -1.71, "tensor": [[-1.73, 0, -0.29], [0, -1.85, 0], [-0.25, 0, -1.56]]}, {"site": "H1", "mean": 0.5, "tensor": [[0.35, 0, 0.05], [0, 0.54, 0], [0.06, 0, 0.61]]}, {"site": "H2", "mean": 0.52, "tensor": [[0.51, 0, -0.1], [0, 0.39, 0], [-0.13, 0, 0.66]]}, {"site": "Cl", "mean": -1.24, "tensor": [[-0.86, 0, 0.18], [0, -1.35, 0], [0.19, 0, -1.51]]}]}, "structure": {"cell": {"a": 6.13, "b": 3.493, "c": 6.518, "beta": 104.91}, "sites": [["Lu", "2e", 0.2203, 0.25, 0.3927], ["O", "2e", 0.0437, 0.25, 0.6603], ["O", "2e", 0.6053, 0.25, 0.4069], ["H", "2e", 0.133, 0.25, 0.8064], ["H", "2e", 0.6269, 0.25, 0.2648], ["Cl", "2e", 0.7267, 0.25, 0.9238]], "relaxed_in": "r²SCAN+rVV10", "starting_structure": "a measured one from the Crystallography Open Database"}, "ground_state": {"method": "r²SCAN+rVV10", "program": "dft", "energy_above_hull_meV_per_atom": 0, "magnetic_order": "none"}, "notes_on_the_results": {"notes": ["Light that passes straight through the layers has indices of 1.767 and 1.827, which differ by 0.059."]}, "run_times": {"this_property": ["HSE06 single point (12 atoms, 24 k-points): 8 s on 16 vCPUs (AMD EPYC).", "HSE06 DFPT permittivity and Born charges with their ground state (12 atoms, 24 k-points, further k-points of its own for the field's response): 39 s on 16 vCPUs (AMD EPYC).", "Together these used 13 vCPU-minutes."]}}